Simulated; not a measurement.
{"formula": "BaMgZn", "space_group": "C2/m", "property": "plasma frequency and Fermi velocity", "method": {"name": "r²SCAN", "program": "The DFT code and BoltzTraP2 26.3.1", "known_error": "In our tests on 28 metals, its plasma frequencies missed the measured ones by 13% in the median and were mostly too high, most of all in the magnets Fe and FeSn, at 1.7 and 2.6 times the measured."}, "notes": ["BoltzTraP2 interpolated the bands from 2300 irreducible k-points. The sums over the Fermi surface are at 300 K, without spin–orbit coupling. The plasma frequency is Drude's, unscreened. All electrons are taken to have one mean free path λ, which isn't calculated. Correlations that make electrons heavier are left out."], "structure": {"cell": {"a": 14.423, "b": 4.555, "c": 6.136, "beta": 107.23}, "sites": [["Ba", "4i", 0.1157, 0, 0.3251], ["Mg", "4i", 0.4038, 0, 0.2012], ["Zn", "4i", 0.2204, 0, 0.9028]], "relaxed_in": "r²SCAN", "starting_structure": "a calculated one from the Alexandria database"}, "values": {"plasma_frequency_eV": 3.27, "rms_fermi_velocity_1e5_m_per_s": 3.91, "resistivity_times_mean_free_path_1e-16_ohm_m2": 19.7, "lowest_plasma_frequency_eV": 2.41, "highest_plasma_frequency_eV": 4.0, "resistivity_times_mean_free_path_along_best_axis_1e-16_ohm_m2": 13.5, "resistivity_times_mean_free_path_along_worst_axis_1e-16_ohm_m2": 31.2}, "ground_state": {"method": "r²SCAN", "program": "dft", "energy_above_hull_meV_per_atom": 30, "magnetic_order": "none"}, "notes_on_the_results": {"notes": ["The plasma frequency is 4.00 eV along b, 3.20 normal to the bc plane and 2.41 along c, with a root mean square of 3.27. On their own k-mesh, these sums have 0.86 states per eV and atom at the Fermi level.", "The resistivity times λ is 13.5 × 10⁻¹⁶ Ω m² along b, 21.5 at 4° from the normal to the bc plane and 31.2 at 4° from c, with a harmonic mean of 19.7."]}, "run_times": {"this_property": ["r²SCAN single point with band energies (6 atoms, 243 k-points, bands at 109 k-points): 21 s on 4 vCPUs (AMD EPYC).", "r²SCAN single point with band energies, 6 runs (6 atoms, 243 k-points): from 10 s (bands at 352 k-points) to 47 s (bands at 2,300 k-points) on 16 vCPUs (AMD EPYC), summing to 1.9 min.", "BoltzTraP2, band interpolation and Boltzmann transport, 4 runs (6 atoms, 4 bands): from 3 s (109 irreducible k-points) to 23 s (2,300 irreducible k-points) on 4 vCPUs (AMD EPYC), summing to 36 s.", "Together these used 34 vCPU-minutes."]}}